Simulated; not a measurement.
{"series": "Te on C's site in 4H-SiC, at each charge, as a scatterer of heat", "what_changes": "the charge", "about": "These values are gathered from the members' own records, and the series may have further members that aren't given here. A pair of members is compared in the methods that have both. The methods disagree on it if two put it in opposite orders, each by more than any stated margin, and it's otherwise too close to tell if one is within that margin. Signs are counted likewise. A percentage is null where the mean size is within the margin. Agreement between methods doesn't show that they're right.", "quantities": [{"quantity": "the thermal resistivity that 1e20 defects per cm³ add at 300 K, in m K/kW", "methods_and_checks": ["Each value is from VASP's force constants in that method, our T-matrix for one defect, and phono3py's Boltzmann equation, with our own sum over the three lowest branches. HSE06 and PBEsol take part of their force constants from r²SCAN, so the three aren't independent. Scattering by free carriers is left out, and for dopants that give them the measured added resistivity is typically four times r²SCAN's. For other impurities r²SCAN's is typically off by a factor of 1.6, either way. Both missed our pass mark of 1.5. Defects nearly always lower the conductivity, so the tally of signs says little here."], "members": [{"member": "a charge of +2", "note": "It's at 2a (0, 0, 0.1874).", "r²SCAN": 5.31, "HSE06": 5.23, "PBEsol": 5.62}, {"member": "a charge of 0", "note": "It's at 2a (0, 0, 0.1874).", "r²SCAN": 5.54, "HSE06": 5.48, "PBEsol": 5.99}], "agreement": {"all methods": {"on_each_member's_sign": {"agree": 2, "disagree": 0}, "on_each_pair's_order": {"agree": 1, "disagree": 0}}, "HSE06 against r²SCAN": {"on_each_member's_sign": {"agree": 2, "disagree": 0}, "on_each_pair's_order": {"agree": 1, "disagree": 0}, "mean_difference": -0.07, "mean_absolute_difference_as_percent_of_the_mean_size": 1.3, "mean_absolute_difference_in_changes_between_members_as_percent_of_their_mean_size": 8.7}, "PBEsol against r²SCAN": {"on_each_member's_sign": {"agree": 2, "disagree": 0}, "on_each_pair's_order": {"agree": 1, "disagree": 0}, "mean_difference": 0.38, "mean_absolute_difference_as_percent_of_the_mean_size": 7.0, "mean_absolute_difference_in_changes_between_members_as_percent_of_their_mean_size": 60.9}}}, {"quantity": "the fall in the conductivity, as a mean over directions, at 300 K with 1e20 defects per cm³, in per cent", "methods_and_checks": ["Each value is from VASP's force constants in that method, our T-matrix for one defect, and phono3py's Boltzmann equation, with our own sum over the three lowest branches. HSE06 and PBEsol take part of their force constants from r²SCAN, so the three aren't independent. Scattering by free carriers is left out, and for dopants that give them the measured added resistivity is typically four times r²SCAN's. For other impurities r²SCAN's is typically off by a factor of 1.6, either way. Both missed our pass mark of 1.5. Defects nearly always lower the conductivity, so the tally of signs says little here."], "members": [{"member": "a charge of +2", "note": "It's at 2a (0, 0, 0.1874).", "r²SCAN": 68.6, "HSE06": 70.4, "PBEsol": 70.0}, {"member": "a charge of 0", "note": "It's at 2a (0, 0, 0.1874).", "r²SCAN": 69.5, "HSE06": 71.3, "PBEsol": 71.3}], "agreement": {"margin": 1.0, "all methods": {"on_each_member's_sign": {"agree": 2, "disagree": 0}, "on_each_pair's_order": {"agree": 0, "disagree": 0, "too_close_to_tell": 1}}, "HSE06 against r²SCAN": {"on_each_member's_sign": {"agree": 2, "disagree": 0}, "on_each_pair's_order": {"agree": 0, "disagree": 0, "too_close_to_tell": 1}, "mean_difference": 1.8, "mean_absolute_difference_as_percent_of_the_mean_size": 2.6, "mean_absolute_difference_in_changes_between_members_as_percent_of_their_mean_size": null}, "PBEsol against r²SCAN": {"on_each_member's_sign": {"agree": 2, "disagree": 0}, "on_each_pair's_order": {"agree": 0, "disagree": 0, "too_close_to_tell": 1}, "mean_difference": 1.6, "mean_absolute_difference_as_percent_of_the_mean_size": 2.3, "mean_absolute_difference_in_changes_between_members_as_percent_of_their_mean_size": null}}}, {"quantity": "the guest's mean stiffness against being moved alone, as a change in per cent from that of the atom that it replaces", "methods_and_checks": ["Each value is from VASP's force constants in that method, our T-matrix for one defect, and phono3py's Boltzmann equation, with our own sum over the three lowest branches. HSE06 and PBEsol take part of their force constants from r²SCAN, so the three aren't independent. Scattering by free carriers is left out, and for dopants that give them the measured added resistivity is typically four times r²SCAN's. For other impurities r²SCAN's is typically off by a factor of 1.6, either way. Both missed our pass mark of 1.5."], "members": [{"member": "a charge of +2", "note": "It's at 2a (0, 0, 0.1874).", "r²SCAN": 2.0, "HSE06": 0.0, "PBEsol": -2.0}, {"member": "a charge of 0", "note": "It's at 2a (0, 0, 0.1874).", "r²SCAN": -6.0, "HSE06": -9.0, "PBEsol": -10.0}], "agreement": {"margin": 2.0, "all methods": {"on_each_member's_sign": {"agree": 1, "disagree": 0, "too_close_to_tell": 1}, "on_each_pair's_order": {"agree": 1, "disagree": 0}}, "HSE06 against r²SCAN": {"on_each_member's_sign": {"agree": 1, "disagree": 0, "too_close_to_tell": 1}, "on_each_pair's_order": {"agree": 1, "disagree": 0}, "mean_difference": -2.5, "mean_absolute_difference_as_percent_of_the_mean_size": 62.5, "mean_absolute_difference_in_changes_between_members_as_percent_of_their_mean_size": 12.5}, "PBEsol against r²SCAN": {"on_each_member's_sign": {"agree": 1, "disagree": 0, "too_close_to_tell": 1}, "on_each_pair's_order": {"agree": 1, "disagree": 0}, "mean_difference": -4.0, "mean_absolute_difference_as_percent_of_the_mean_size": 100.0, "mean_absolute_difference_in_changes_between_members_as_percent_of_their_mean_size": 0.0}}}]}